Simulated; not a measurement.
{"formula": "Co4Al13", "space_group": "C2/m", "property": "electric field gradients and quadrupole couplings", "method": {"name": "r²SCAN", "program": "dft", "known_error": "In our tests on 74 crystals, 83 quadrupole couplings of various elements lay typically 10% from the measured ones, and within 25% four times in five, though small ones can be far off."}, "notes": ["The gradients are for atoms at rest. Vzz is the tensor's principal value of largest size. A coupling is the size of eQVzz/h, for the isotope's tabulated quadrupole moment Q (Stone, IAEA, INDC(NDS)-0833, 2021). A site's number counts its element's sites in the structure's order.", "The remaining notes are on the crystal's structure and ground state.", "r²SCAN puts the magnetic metals Cr, Fe and Co too low in energy beside many of their compounds, so one that has been made can seem unstable, most of all where that element is among its competing phases."], "caution": "Some of these results are doubtful; see the notes after them.", "values": {"sites": {"Co1": {"Vzz_1e21_V_per_m2": 2.11, "asymmetry": 0.78, "isotope": "59Co", "quadrupole_coupling_size_MHz": 21.4, "highest_NQR_line_MHz": 4.28}, "Co2": {"Vzz_1e21_V_per_m2": 1.98, "asymmetry": 0.35, "isotope": "59Co", "quadrupole_coupling_size_MHz": 20.1, "highest_NQR_line_MHz": 4.25}, "Al1": {"Vzz_1e21_V_per_m2": 2.15, "asymmetry": 0.12, "Vzz_axis": "at 48° to its shortest bond (to Al)", "isotope": "27Al", "quadrupole_coupling_size_MHz": 7.63, "highest_NQR_line_MHz": 2.28}, "Al2": {"Vzz_1e21_V_per_m2": 4.72, "asymmetry": 0.04, "Vzz_axis": "at 87° to its shortest bond (to Co)", "isotope": "27Al", "quadrupole_coupling_size_MHz": 16.7, "highest_NQR_line_MHz": 5.02}, "Al3": {"Vzz_1e21_V_per_m2": -0.95, "asymmetry": 0.42, "Vzz_axis": "along its bonds to Al and Co", "isotope": "27Al", "quadrupole_coupling_size_MHz": 3.36, "highest_NQR_line_MHz": 0.978}, "Al4": {"Vzz_1e21_V_per_m2": 3.42, "asymmetry": 0.48, "Vzz_axis": "at 79° to its shortest bond (to Co)", "isotope": "27Al", "quadrupole_coupling_size_MHz": 12.1, "highest_NQR_line_MHz": 3.49}, "Al5": {"Vzz_1e21_V_per_m2": 2.28, "asymmetry": 0.29, "Vzz_axis": "at 82° to its shortest bond (to Co)", "isotope": "27Al", "quadrupole_coupling_size_MHz": 8.1, "highest_NQR_line_MHz": 2.39}, "Al6": {"Vzz_1e21_V_per_m2": -2.28, "asymmetry": 0.61, "Vzz_axis": "towards a neighbouring Co", "isotope": "27Al", "quadrupole_coupling_size_MHz": 8.09, "highest_NQR_line_MHz": 2.28}, "Al7": {"Vzz_1e21_V_per_m2": -1.38, "asymmetry": 0.34, "Vzz_axis": "at 19° to its shortest bond (to Co)", "isotope": "27Al", "quadrupole_coupling_size_MHz": 4.88, "highest_NQR_line_MHz": 1.43}}}, "structure": {"cell": {"a": 16.837, "b": 4.096, "c": 7.66, "beta": 116.29}, "sites": [["Co", "4i", 0.2054, 0, 0.6951], ["Co", "4i", 0.4879, 0, 0.7705], ["Al", "2a", 0, 0, 0], ["Al", "4i", 0.085, 0, 0.3787], ["Al", "4i", 0.0929, 0, 0.8154], ["Al", "4i", 0.2454, 0, 0.1171], ["Al", "4i", 0.2987, 0, 0.5201], ["Al", "4i", 0.3734, 0, 0.9096], ["Al", "4i", 0.4158, 0, 0.3959]], "relaxed_in": "r²SCAN", "starting_structure": "a calculated one from the Open Quantum Materials Database"}, "ground_state": {"method": "r²SCAN", "program": "dft", "energy_above_hull_meV_per_atom": 49, "magnetic_order": "none"}, "notes_on_the_results": {"notes": ["By Löwdin's projections, Al2's p orbital along the axis of Vzz holds 0.58 electrons, and the two across it 0.81 each on average; Al4's p orbital along the axis of Vzz holds 0.62 electrons, and the two across it 0.78 each on average; Al5's p orbital along the axis of Vzz holds 0.69 electrons, and the two across it 0.79 each on average. These counts move charge from anions to cations, so they compare only between sites with like neighbours, and to about 0.03 electron. In our tests such counts followed large changes of a gradient, but not always those of about 10%.", "At Co1 and Co2, a coarser mesh of k-points may change the gradient by up to a quarter, or by 0.04 × 10²¹ V/m² where it is small.", "The remaining notes are on the crystal's structure and ground state.", "Another structure of this formula, in space group Pnnm, lies 43 meV per atom below the crystal."]}, "run_times": {"this_property": ["r²SCAN single point with electric field gradients, 2 runs (17 atoms): 14 s (972 k-points) and 14 s (384 k-points) on 16 vCPUs (AMD EPYC).", "r²SCAN single point (17 atoms, 384 k-points): 21 s on 16 vCPUs (AMD EPYC).", "Together these used 13 vCPU-minutes."]}}